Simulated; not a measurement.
{"formula": "Al2CS", "space_group": "P-4m2", "property": "Bader charges", "method": {"name": "r²SCAN, with Bader's analysis of the density", "program": "our DFT code", "known_error": "In our tests on over 100 crystals, our DFT code's and VASP's mean charges of an element differed by 0.01 e in the median, and by about 0.3 e at most, in perchlorates, where our DFT code's match a calculation with all the electrons."}, "notes": ["A Bader charge is not an oxidation state: in a salt it's usually smaller, and in an alloy it also counts how the atoms share the space.", "Our own script averages the atoms' charges, and gives any maximum of the density on a bond between two like atoms of a non-metal or metalloid to those atoms."], "caution": "The crystal's structure or ground state is in some doubt; see the notes after the results.", "values": {"mean_charges_e": {"Al": 2.33, "C": -2.95, "S": -1.71}, "mean_basin_volumes_Å3": {"Al": 5.0, "C": 23.6, "S": 27.3}}, "structure": {"cell": {"a": 3.443, "c": 5.131}, "sites": [["Al", "2g", 0, 0.5, 0.1885], ["C", "1a", 0, 0, 0], ["S", "1c", 0.5, 0.5, 0.5]], "relaxed_in": "r²SCAN", "starting_structure": "a calculated one from the Open Quantum Materials Database"}, "ground_state": {"method": "r²SCAN", "program": "our DFT code", "energy_above_hull_meV_per_atom": 48, "magnetic_order": "none"}, "notes_on_the_results": {"notes": ["The remaining notes are on the crystal's structure and ground state.", "The crystal lies 48 meV per atom above another structure of this formula, one from OQMD in space group I-42d.", "At its size, the gap in r²SCAN is typically 20 to 40% too narrow, by our tests, and can be under half the real one."]}, "run_times": {"this_property": ["Our DFT code, r²SCAN single point with Bader charges (4 atoms, 640 k-points): 5 s on 4 vCPUs (AMD EPYC)."]}}